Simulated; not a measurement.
{"formula": "Cs2TlFeF6", "space_group": "Fm-3m", "property": "band gap and magnetic moments under pressure", "method": {"name": "r²SCAN+U (U = 2.5 eV on Fe), from cells of slightly less and more volume with the shape and atoms relaxed, at 0 K", "program": "dft", "known_error": "In our tests of r²SCAN on nine mostly stiff crystals without moments, the gap's dE/d ln V was on average 1.0 eV from the measured one and its dE/dP 7 meV per GPa, though a soft crystal's error per GPa can be many times that, and those tests say nothing of a magnet's slopes."}, "notes": ["The slopes leave out spin–orbit coupling, which can change them.", "The remaining notes are on the crystal's structure and ground state.", "In our tests on five chlorides and bromides, the gap in r²SCAN with a U was up to 1.5 eV too narrow. We have tested no fluoride, whose gap may be several eV too narrow.", "r²SCAN+U can choose the wrong magnetic order, or give one to a crystal that really has none."], "structure": {"cell": {"a": 9.226}, "sites": [["Cs", "8c", 0.25, 0.25, 0.25], ["Tl", "4a", 0, 0, 0], ["Fe", "4b", 0.5, 0.5, 0.5], ["F", "24e", 0.2889, 0, 0]], "relaxed_in": "r²SCAN+U (U = 2.5 eV on Fe)", "starting_structure": "a calculated one from the Materials Project"}, "values": {"gap_slope_with_pressure_meV_per_GPa": -120, "gap_slope_with_log_volume_eV": 4.88, "least_direct_gap_slope_with_log_volume_eV": 4.88, "log_moment_slope_with_log_volume": 0.02, "hydrostatic_bulk_modulus_GPa": 40.6}, "ground_state": {"method": "r²SCAN+U", "program": "dft", "energy_above_hull_meV_per_atom": 0, "band_gap_eV": 2.99, "band_gap_with_spin_orbit_eV": 2.96, "magnetic_order": "antiferromagnetic"}, "notes_on_the_results": {"notes": ["With 2% less and more volume (steps of 0.02 in ln V), and the shape and atoms relaxed, in the same magnetic order, the pressure changes by +0.86 and −0.77 GPa, which is a bulk modulus of 40.6 GPa.", "The r²SCAN+U gap changes by −100 meV when squeezed and by +95 meV when stretched, so dE/d ln V is 4.88 eV and dE/dP is −120.2 meV per GPa.", "The gap stays direct, so the least direct gap has nearly the same slope.", "The integral of the spin density's size, which is 0.50 μB per atom, changes by −0.03% when squeezed and by +0.03% when stretched, so d ln m/d ln V is 0.02."]}, "run_times": {"this_property": ["r²SCAN+U relaxation in a fixed cell, 5 runs (20 atoms, 108 k-points, spin-polarised): from 13 s (1 step) to 21 s (3 steps) on 16 vCPUs (AMD EPYC), summing to 91 s.", "r²SCAN+U single point with band energies, 3 runs (20 atoms, 108 k-points, bands at 27 k-points, spin-polarised): 12 to 15 s each on 16 vCPUs (AMD EPYC), summing to 42 s.", "Together these used 35 vCPU-minutes."]}}